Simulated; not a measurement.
{"formula": "Mn3Pt5", "space_group": "Cmmm", "property": "Bader charges", "method": {"name": "r²SCAN, with Bader's analysis of the density", "program": "our DFT code", "known_error": "In our tests on over 100 crystals, our DFT code's and VASP's mean charges of an element differed by 0.01 e in the median, and by about 0.3 e at most, in perchlorates, where our DFT code's match a calculation with all the electrons."}, "notes": ["Sites are numbered by element in the order of the structure's list, and are given only where an element's atoms differ by 0.05 e or more.", "A Bader charge is not an oxidation state: in a salt it's usually smaller, and in an alloy it also counts how the atoms share the space.", "Our own script averages the atoms' charges, and gives any maximum of the density on a bond between two like atoms of a non-metal or metalloid to those atoms.", "Electrons between the atoms, as in an electride, count as an atom's unless the density has a maximum there.", "The values leave out spin–orbit coupling.", "The remaining notes are on the crystal's structure and ground state.", "r²SCAN can give a metal moments that are too large, or that the real one lacks, and can choose the wrong order.", "r²SCAN's large moments on Mn made several metals' volumes over 5% too large in our tests."], "values": {"mean_charges_e": {"Mn": 1.02, "Pt": -0.61}, "charges_of_unlike_sites_e": {"Mn1": 0.98, "Mn2": 1.04, "Pt1": -0.43, "Pt2": -0.64, "Pt3": -0.68}, "mean_basin_volumes_Å3": {"Mn": 10.0, "Pt": 17.7}}, "structure": {"cell": {"a": 7.647, "b": 7.881, "c": 3.942}, "sites": [["Mn", "2a", 0, 0, 0], ["Mn", "4j", 0, 0.2608, 0.5], ["Pt", "2b", 0.5, 0, 0], ["Pt", "4e", 0.25, 0.25, 0], ["Pt", "4h", 0.2366, 0, 0.5]], "relaxed_in": "r²SCAN", "starting_structure": "a calculated one from the Open Quantum Materials Database"}, "ground_state": {"method": "r²SCAN", "program": "our DFT code", "energy_above_hull_meV_per_atom": 0, "magnetic_order": "ferrimagnetic"}, "run_times": {"this_property": ["Our DFT code, r²SCAN single point with Bader charges (8 atoms, 800 k-points, spin-polarised): 42 s on 16 vCPUs (AMD EPYC)."]}}